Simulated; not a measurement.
{"step": "Si3H8* + F* → SiH3SiH2SiH2* + HF*", "covered_by": "F*, 18 in the cell, or 13.2 a nm²", "face": "C54-TiSi₂(111)", "about": "Part of a network of reactions for the thermal atomic layer deposition of TiSi2 on itself. The slab was cut from the crystal at rev-vdW-DF2's lattice (a = 4.805, b = 8.267, c = 8.541 Å), and is 6.9 Å thick, with its lowest 42% of atoms held and Si outermost. In rev-vdW-DF2 it had the lowest surface energy of 26 endings of 9 low-index faces that aren't polar, each in its smallest cell, at chemical potentials midway between those of the film's equilibria with its two neighbouring solids. In rev-vdW-DF2's tests of this slab with Cl, CO and an adatom, a finer k-mesh than the energies' moved an energy of adsorption by up to 0.01 eV (1.1%), a wider cell (where the site was the same) by 0.006 eV (0.5%), and more held layers by 0.04 eV (3.5%), where the percentages are of those energies' mean size. The film is taken to be this form of the crystal, though it may grow in another, or be amorphous.", "method": "Plane-wave PAW DFT in our DFT code. rev-vdW-DF2 made the structures and vibrations, from starts that learned potentials proposed, and r²SCAN+rVV10, optB88-vdW and RPBE are single points on those structures. optB88-vdW is close kin to rev-vdW-DF2, so their agreement shows little. RPBE has no dispersion, so it binds large fragments too weakly, to the slab and to each other. A star marks what is adsorbed. Energies are electronic, with no zero-point energy unless they say so. PET-MAD ran with D3 dispersion. The slab is Ti24Si48, with its lowest 30 atoms held, in a cell of 1.36 nm² by 27.5 Å, with a dipole correction. Its k-mesh is 2×2 shifted for structures and 3×3 for energies, which are extrapolated from a Gaussian smearing of 0.2 eV. Each energy had a search for lower electronic states. rev-vdW-DF2's also tested for a magnet, and the other methods have spin only where it found one. In a bond or a structure the slab's atoms are marked (s) and the layer's (l), and z is from the slab's highest atom under the layer alone. Atoms count as bonded within 1.22 times the sum of their covalent radii plus 0.1 Å, and hollows of different stacking aren't told apart. Wavenumbers are with the slab held still, so by the reduced mass the stretch of a bond to one of its atoms is too low, by up to about half where that atom is much the lighter. The layer is held still too, so the stretch of a heavy atom's bond to one of its light atoms can be several times too low. The layer's copies are spectators, and whatever the equation names is added to them. Every structure has that same count, which stay whole on the slab but are arranged anew, and its energy is taken against the layer alone, as its own search arranged it, which needn't be the lowest way. What is added can squeeze the spectators into the rest of a small cell, which can cost more than on a wide face at this coverage. Only a metal atom that is added, bare or in a complex, may bond to spectators, and not if one of its ligands is their like. Any other bond to one counts as another species, and so as another step. Whether such a layer would form, or last at a process's temperature, isn't tested here. Each reactant and product is at its lowest found, in a cell of its own with the whole layer. But Si3H8* was sought by landing the free molecule, so a lower form may lie behind a barrier. A path may pass through such a form, and the values still count from the given one.", "the_layer_alone_in_rev-vdW-DF2": {"copies_by_their_bonds": {"F to 1 Si and 1 Ti": 10, "F to 1 Si": 8}, "it_rebuilds_the_face": "It moves atoms of the slab by up to about 1.6 Å."}, "search": "The learned potential PET-MAD began 18 scans and 40 guesses with the bonds half made, tried tops in 112 further arrangements of the spectators, and refined the lowest. DFT tried 2 of its lowest paths, and a lower one may exist. Moves between sites, of the spectators too, are taken to be faster than the step.", "known_errors": ["Against 15 barriers of small molecules on Ru, Rh, Ir and NiAl, derived from measurements (three are those of functionals that match molecular beams, one of them RPBE), the mean absolute error was 0.41 eV (46% of the mean size) in rev-vdW-DF2, 0.50 (55%) in r²SCAN+rVV10, 0.35 (39%) in optB88-vdW and 0.16 (18%) in RPBE. On average rev-vdW-DF2 put the 7 from the gas 0.56 eV (77%) too low, the 5 splittings on the surface 0.29 eV (31%) too low and the 3 recombinations 0.28 eV (22%) too high. In rev-vdW-DF2, 29 differences between them of over 0.2 eV (0.87 on average) were 58% off, and 86% had the right sign. So rev-vdW-DF2 missed our pass mark (0.2 eV and 25%, with differences under 50% off and 85% right in sign). RPBE met it. Trends between faces are barely tested. No measured case had a halogen, a precursor or a large ligand, or was on Mo or a silicide.", "That check is of clean faces. Among spectators only two values were checked, water's binding among O on Ru and CO's barrier to burning among O on Rh (with 0.44 of a layer, against the measured 0.5), and the mean absolute error was 0.18 eV (20% of the mean size) in rev-vdW-DF2, 0.33 (37%) in r²SCAN+rVV10, 0.18 (21%) in optB88-vdW and 0.27 (30%) in RPBE. These are too few for a pass.", "A lower arrangement may exist. A fragment that is no step's reactant has seldom had such a start.", "Of 161 random states and tops on covered faces, a search twice as long from another seed found one lower by over 0.1 eV for 29 (18%), by 1.12 eV at most, and only a higher one for 25. It found one for 1 of the 2 that had none.", "In 14 random cases with no spin in the narrower cells, VASP's r²SCAN+rVV10 gave the saddles' heights over their two ends within 0.008 eV of this program's on average (1.0% of their mean size), and 0.04 eV at worst."], "outcome": "The top is a saddle that was converged on DFT's forces, with a negative curvature along its mode. DFT relaxations from its two sides gave the structures before and after it. Those could stop at 0.05 eV/Å, so either may be a shelf and no true minimum.", "top_above_the_reactants_eV": {"covered": {"rev-vdW-DF2": 2.56, "r²SCAN+rVV10": 2.81, "optB88-vdW": 2.72, "RPBE": 2.76, "range": "0.25 eV, 9% of their mean size (0.25 eV without RPBE)"}, "clean": {"rev-vdW-DF2": 1.47, "r²SCAN+rVV10": 1.65, "optB88-vdW": 1.55, "RPBE": 1.52}}, "rise_of_the_top_from_the_clean_face_eV": {"r²SCAN+rVV10": 0.4, "optB88-vdW": 0.42, "RPBE": 0.56, "signs": "agree"}, "rates": {"about": "By transition-state theory, at kT/h over the highest in free energy of the top and the two sides, with no tunnelling, diffusion or count of equivalent paths. Where two fragments meet, a constant is per site, and is to be multiplied by both coverages. The adsorbate's atoms vibrate harmonically on a rigid slab, with imaginary modes and those under 50 cm⁻¹ raised to that, which understates the entropy of what is loosely bound. They leave out the layer's own vibrations and the entropy of its arrangements. The products apart have no energy here, so no rise to them is counted.", "°C": [200, 300, 400], "forward": {"rev-vdW-DF2_zero_point_change_to_the_top_eV": -0.12, "rev-vdW-DF2_prefactor_over_the_top_at_300_°C_per_s": "4.5e+11", "log10_rate_constant_per_s": {"rev-vdW-DF2": [-14.4, -9.8, -6.6], "r²SCAN+rVV10": [-17.0, -12.0, -8.4], "optB88-vdW": [-16.1, -11.2, -7.8], "RPBE": [-16.5, -11.6, -8.1], "range": [2.6, 2.2, 1.8], "range_without_RPBE": [2.6, 2.2, 1.8]}}}, "in_rev-vdW-DF2": {"apart": {"Si3H8*": "it lies clear of the slab", "F*": "F to 1 Si and 1 Ti"}, "along_the_path": {"before": {"eV_against_the_top_on_the_structures_mesh": -1.44, "parting_Si8–H9_Å": 1.49, "forming_H9–F12_Å": 2.28, "bonded": "H to 1 Ti; F to 2 Ti"}, "top": {"eV_against_the_top_on_the_structures_mesh": 0.0, "parting_Si8–H9_Å": 1.93, "forming_H9–F12_Å": 1.11, "bonded": "Si to 1 Si and 1 Ti; H to 1 Ti; F to 2 Ti"}, "after": {"eV_against_the_top_on_the_structures_mesh": -0.41, "parting_Si8–H9_Å": 2.4, "forming_H9–F12_Å": 1.0, "bonded": "Si to 1 Si and 1 Ti; H to 1 Ti; F to 2 Ti"}}, "at_the_top": {"bonds_to_the_slab_Å": {"Si8–Si(s)": [2.41], "Si8–Ti(s)": [3.15], "H10–Ti(s)": [1.95], "F12–Ti(s)": [2.28, 2.37]}, "own_bonds_Å": {"Si1–H2": 1.49, "Si1–H3": 1.49, "Si1–H4": 1.49, "Si1–Si5": 2.36, "Si5–H6": 1.49, "Si5–H7": 1.48, "Si5–Si8": 2.35, "Si8–H10": 1.6, "Si8–H11": 1.51}, "bader_charge_e": -0.29, "bader_charges_e": {"Si1": 2.03, "Si5": 1.5, "Si8": 0.78, "F12": -0.73}, "work_function_eV": {"the_layer_alone": 6.21, "with_it": 5.51}, "wavenumbers_cm-1": "521i 37 45 71 79 111 133 171 209 213 296 316 350 396 425 426 487 530 582 628 648 682 775 833 886 910 914 1021 1137 1553 2044 2149 2155 2165 2185 2216", "to_the_nearest_spectators_Å": ["F12–F(l) 2.51", "H7–F(l) 2.68", "H10–F(l) 2.71"], "structure_Å": "Si1 0.00 0.00 3.12; H2 -0.34 -0.15 4.57; H3 1.29 -0.70 2.84; H4 -1.08 -0.57 2.27; Si5 0.23 2.28 2.57; H6 1.00 3.07 3.57; H7 -1.07 2.91 2.25; Si8 1.63 2.07 0.69; H9 2.17 0.52 -0.33; H10 2.09 3.35 -0.15; H11 3.02 1.72 1.17; F12 2.73 -0.19 -0.97; Ti(s) 1.84 3.58 -2.07; Si(s) 0.34 1.54 -1.27; Ti(s) 1.88 0.45 -3.09; Ti(s) 4.72 -0.29 -2.09; F(l) 4.74 -1.46 -0.16; F(l) -2.68 4.36 0.67; F(l) 4.68 4.13 0.00"}}, "notes": ["Si3H8* is bound differently on the clean face (Si to 1 Si and 1 Ti; H to 1 Si and 1 Ti; H to 1 Ti), so the two faces' values are of unlike states."], "doubts": ["Some of these results are doubtful; see the notes after them."], "notes_on_the_results": {"doubts": ["Si3H8*, with the layer, moves an atom of the slab by about 1.93 Å, so it doesn't simply lie on the face as that was cut.", "On PET-MAD 34 of 112 starts of Si3H8* broke up, so it may split where it reaches the slab, as most of those starts put it in a ready hole in the layer. Its state is only the lowest that stayed whole.", "In rev-vdW-DF2 2 of 5 starts of Si3H8* on the clean face didn't stay as they were. The lowest of those became SiH3SiHSiH3* + H*, 0.03 eV above the given state, which may be short-lived.", "On PET-MAD 20 of 112 starts of Si3H8* on the clean face broke up, so it may split as it lands. Its state is only the lowest that stayed whole.", "F*, with the layer, moves an atom of the slab by about 1.84 Å, so it doesn't simply lie on the face as that was cut.", "The top, with the layer, moves an atom of the slab by about 2.05 Å, so it doesn't simply lie on the face as that was cut.", "The layer itself may not last. In rev-vdW-DF2 a structure of it in which one of the slab's atoms left its site lay 0.96 eV lower, and was set aside."]}, "run_times": ["a search for a fragment's layers with the learned potential PET-MAD (102 atoms): 4,499 s on 16 vCPUs (AMD EPYC).", "anneals by molecular dynamics, and relaxations with a learned potential, and not DFT (90 atoms): 86 s on one shared H100.", "relaxations with a learned potential, and not DFT (90 atoms): 2 s on one shared H100.", "rev-vdW-DF2 relaxation of a slab in our DFT code, 5 runs (90 atoms): 73 to 214 s each on 16 vCPUs (AMD EPYC).", "rev-vdW-DF2 single point on a slab in our DFT code, with a search for lower electronic states, 6 runs (90 to 102 atoms): 38 to 294 s each on 16 vCPUs (AMD EPYC, Intel Xeon).", "a search for a fragment's poses with the learned potential PET-MAD (83 atoms): 1,193 s on 16 vCPUs (AMD EPYC).", "a search for a step's saddles with the learned potential PET-MAD, 2 runs (84 to 102 atoms): 2,485 to 2,499 s each on 16 vCPUs (AMD EPYC).", "a search for a fragment's poses among spectators with the learned potential PET-MAD (101 atoms): 2,269 s on 16 vCPUs (AMD EPYC).", "rev-vdW-DF2 search for a saddle and its ends in our DFT code, with the learned potential PET-MAD choosing the steps (102 atoms): 2,409 s on 16 vCPUs (Intel Xeon).", "r²SCAN+rVV10 single point on a slab in our DFT code, with a search for lower electronic states, 3 runs (90 to 102 atoms): 151 to 299 s each on 16 vCPUs (AMD EPYC, Intel Xeon).", "optB88-vdW single point on a slab in our DFT code, with a search for lower electronic states, 3 runs (90 to 102 atoms): 42 to 129 s each on 16 vCPUs (AMD EPYC, Intel Xeon).", "RPBE single point on a slab in our DFT code, with a search for lower electronic states, 3 runs (90 to 102 atoms): 33 to 58 s each on 16 vCPUs (AMD EPYC, Intel Xeon).", "rev-vdW-DF2 force constants of an adsorbate by finite differences in our DFT code, 2 runs (102 atoms): 579 to 1,693 s each on 16 vCPUs (AMD EPYC, Intel Xeon)."]}